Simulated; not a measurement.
{"formula": "Mg(VO)2(PO4)2·4H2O", "space_group": "I4/m", "property": "effective masses", "method": {"name": "r²SCAN+U without spin–orbit coupling or phonons, as the bare bands' conductivity masses, averaged over each edge's carriers at 300 K", "program": "The DFT code and BoltzTraP2 26.3.1"}, "notes": ["A carrier's mass is the harmonic mean over directions.", "The distance to the next band is the least at one k-point, among the states within 0.1 eV of the edge.", "A density-of-states mass is that of one band with both spins which would hold as many carriers.", "The moments are held in their order, which a real crystal may have lost at 300 K. Another order, even of nearly the same energy, can halve or double a heavy mass.", "Values are capped at 50 mₑ. A heavier mass is only rough, and the interpolation's noise can make it far too light.", "These masses can depend strongly on the U, and with the same U two codes differed by a quarter in one of our tests. Real carriers in such a crystal may hop as small polarons, which are left out.", "Coordinates of k are in the reciprocal axes of the conventional cell.", "The remaining notes are on the crystal's structure and ground state.", "r²SCAN+U can choose the wrong magnetic order, or give one to a crystal that really has none.", "A U can give moments to a compound with one d electron that really has none, as it does the metal SrVO₃, and VO₂, whose ions really pair."], "caution": "Some of these results are doubtful; see the notes after them.", "values": {"electron_mass_mₑ": 7.8, "electron_masses_by_direction_mₑ": {"in the ab plane": 5.2, "along c": "over 50"}, "electron_density_of_states_mass_mₑ": 9.6, "effective_density_of_conduction_states_at_300_K_per_cm3": 7.4e+20, "conduction_bottom_at": "zone-boundary point k = (0.5, 0.5, 0)", "distance_to_the_next_conduction_band_of_its_spin_eV": 0.0, "distance_to_the_conduction_bottom_of_the_other_spin_eV": 0.73, "hole_mass_mₑ": 6.9, "hole_masses_by_direction_mₑ": {"in the ab plane": 4.9, "along c": 38}, "hole_density_of_states_mass_mₑ": 4.3, "effective_density_of_valence_states_at_300_K_per_cm3": 2.2e+20, "valence_top_at": "Γ", "distance_to_the_next_valence_band_of_its_spin_eV": 0.05, "distance_to_the_valence_top_of_the_other_spin_eV": 1.17}, "structure": {"cell": {"a": 6.252, "c": 13.419}, "sites": [["Mg", "2a", 0, 0, 0], ["V", "4e", 0, 0, 0.2761], ["H", "16i", 0.1339, 0.3236, 0.4411], ["P", "4d", 0, 0.5, 0.25], ["O", "4e", 0, 0, 0.1567], ["O", "8h", 0.1833, 0.725, 0], ["O", "16i", 0.0165, 0.3026, 0.3181]], "relaxed_in": "r²SCAN+U (U = 1 eV on V)", "starting_structure": "a calculated one from the Alexandria database"}, "ground_state": {"method": "r²SCAN+U", "program": "dft", "energy_above_hull_meV_per_atom": 0, "magnetic_order": "ferromagnetic", "kind_of_order_is_decided_in_this_method": false}, "notes_on_the_results": {"notes": ["Electrons, whose edge lies at the zone-boundary point k = (0.5, 0.5, 0): 5.20 mₑ in the ab plane and 610 along c, with a harmonic mean of 7.76. Their density-of-states mass, that of one band with both spins which would hold as many carriers as all their valleys do, is 9.57 mₑ. Two bands of one spin meet at the edge, to within 5 meV. The other spin's edge lies about 0.73 eV higher.", "The gap of these bands, 2.16 eV, is well under HSE06's, 3.86, but HSE06 can overstate the gaps of such compounds, so either may be the nearer.", "The remaining notes are on the crystal's structure and ground state.", "The magnetic order is undecided, since the lowest states are too close to rank with confidence.", "The gap depends on the order: in r²SCAN+U and on the same k-points, another state, with opposed spins and no net moment, has a gap that is 0.24 eV wider."], "on_the_method": {"known_error": "We have no test on magnets or on bands as narrow as its electrons' and holes', whose masses depend strongly on the functional and the U, and whose real carriers often hop as small polarons."}}, "run_times": {"this_property": ["r²SCAN+U single point with band energies, 5 runs (27 atoms, 144 k-points, spin-polarised): from 9 s (bands at 34 k-points) to 65 s (bands at 320 k-points) on 16 vCPUs, summing to 2.8 min.", "BoltzTraP2, band interpolation and Boltzmann transport (27 atoms, 6 bands, 306 irreducible k-points): 6 s on 4 vCPUs (AMD EPYC).", "Together these used 46 vCPU-minutes."]}}